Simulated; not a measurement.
{"formula": "Mn3AgN", "space_group": "Pm-3m", "property": "surface energy and work function", "of": {"face": "(1 0 0)", "terminations": ["MnAg, with Mn2N at 2.01 Å beneath it as cut", "Mn2N, with MnAg at 2.01 Å beneath it as cut"]}, "method": {"name": "r²SCAN on a slab", "program": "dft", "known_error": "In our r²SCAN tests on four faces of Fe and Ni, work functions were 0.25 to 1.0 eV too low, and Fe's mean surface energy matched measurement; other magnets' are untested."}, "notes": ["The slab was started in the crystal's magnetic order, and no other was tried at the face.", "The surface stress is rough: in our test on one face of a metal, it went from 0.8 to 1.9 N/m with the mesh and the thickness.", "The moments are sizes, for each element's outermost atoms, however deep those lie. Each is within a sphere whose radius is about 0.4 of its atom's shortest bond, so a change in that bond at the face changes the value by that alone.", "The cut breaks 24.7 Mn–Ag (2.85 Å), 24.7 Mn–Mn (2.85 Å) and 6.2 Mn–N (2.01 Å) bonds per nm², for the two new faces together.", "The slab's two sides differ, so its energy and stress are their means, and any pair of numbers is in the order of the terminations.", "The slab is bare and stoichiometric. A learned potential (PET-OMat) chose its cut and starting positions, from which r²SCAN relaxed it, with its middle held. A reconstruction may have been missed, and no other thickness was tried.", "The remaining notes are on the crystal's structure and ground state.", "r²SCAN can give a metal moments that are too large, or that the real one lacks, and can choose the wrong order.", "r²SCAN's large moments on Mn made several metals' volumes over 5% too large in our tests."], "values": {"mean_surface_energy_J_per_m2": 1.44, "work_function_eV": [4.23, 3.67], "mean_tensile_surface_stress_averaged_over_directions_N_per_m": 1.3, "outer_atoms_move_out_from_slab_middle_A": [{"Mn": 0.14, "Ag": -0.05}, {"Mn": 0.03, "N": 0.02}], "moment_within_spheres_of_topmost_atoms_μB": [{"Mn": 3.96}, {"Mn": 3.5}], "their_moment_within_spheres_in_the_crystal_μB": [{"Mn": 3.3}, {"Mn": 3.3}]}, "structure": {"cell": {"a": 4.024}, "sites": [["Mn", "3c", 0, 0.5, 0.5], ["Ag", "1a", 0, 0, 0], ["N", "1b", 0.5, 0.5, 0.5]], "relaxed_in": "r²SCAN", "starting_structure": "a measured one from the Crystallography Open Database", "slab": {"atoms": 15, "thickness_A": 12.1, "surface_cell": {"a": 4.02, "b": 4.02, "gamma": 90.0}}}, "ground_state": {"method": "r²SCAN", "program": "dft", "energy_above_hull_meV_per_atom": 0, "magnetic_order": "ferromagnetic"}, "run_times": {"this_property": ["The learned potential PET-OMat, first guess at the structure, which DFT may not use (5 atoms): 6 s on 4 vCPUs (Intel Xeon).", "The learned potential PET-OMat, screening and relaxations of candidate slabs, 3 runs (at most 96 atoms): from 22 s (1 face) to 1.9 min (7 faces) on 16 vCPUs, summing to 2.7 min.", "r²SCAN relaxation in a fixed cell, 5 runs (spin-polarised, cell with vacuum): from 37 s (15 atoms, 81 k-points, 5 steps) to 2.6 min (40 atoms, 36 k-points, 5 steps) on 16 vCPUs (Intel Xeon), summing to 8.0 min.", "r²SCAN single point, 7 runs (spin-polarised): from 27 s (15 atoms, 196 k-points, cell with vacuum) to 3.6 min (50 atoms, 60 k-points, cell with vacuum) on 16 vCPUs, summing to 11 min.", "r²SCAN single point, 3 runs (5 atoms, spin-polarised): from 57 s (3,332 k-points) to 90 s (3,220 k-points) on 4 vCPUs (Intel Xeon), summing to 3.8 min.", "Together these used 6.1 vCPU-hours.", "These runs were for 5 cuts of its faces together."]}}